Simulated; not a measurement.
{"formula": "Hf2FePd", "space_group": "P4/mmm", "property": "relaxed structure and formation energy", "method": {"name": "r²SCAN", "program": "dft", "known_error": "On magnetic metals in our tests, it missed measured formation enthalpies by 0.08 eV per atom and volumes by 2% on average. Its competing phases and elements may have used any of our builds. Put on one zero, their energies agreed within 0.13 meV per atom in nine of ten, but about one magnetic run in fifty ended in another state."}, "notes": ["A learned potential took the relaxation's first steps, and DFT finished it. No distortion of lower symmetry was looked for, except any that an order of spins or orbitals brings, so the crystal may be unstable against one.", "The values with spin–orbit coupling rest on a further run, with no atom moved and the spins started along c. All the others leave it out.", "The hull is built from a list of measured and predicted phases of these elements, in the same method. Most of those were relaxed by a learned potential and then loosely by DFT, which in a few left the potential's cell as it was.", "In our tests the cohesive energies of 22 transition metals missed by 0.4 eV per atom on average, and a compound carries its elements' errors in proportion.", "The states at the Fermi level are averaged over about 0.1 eV.", "The formation energy is relative to hcp Hf, ferromagnetic bcc Fe and fcc Pd (ferromagnetic in r²SCAN, unlike the real metal; the moments lower that metal by about 10 meV per Pd atom).", "r²SCAN puts the magnetic metals Cr, Fe and Co too low in energy beside many of their compounds, so one that has been made can seem unstable, most of all where that element is among its competing phases. In our tests, the formation energies of CoSb, Co₂P, Zr₂Co, HfCo₂, FeGe, FeSi and Cr₃Si lay about 0.1 to 0.2 eV per atom above measured ones, but those of Pt's alloys with Cr or Fe (CrPt₃, FePt, FePt₃ and Fe₃Pt) lay about as far below.", "r²SCAN can give a metal moments that are too large, or that the real one lacks, and can choose the wrong order."], "structure": {"cell": {"a": 4.539, "c": 3.31}, "sites": [["Hf", "2e", 0, 0.5, 0.5], ["Fe", "1a", 0, 0, 0], ["Pd", "1c", 0.5, 0.5, 0]], "relaxed_in": "r²SCAN", "before_relaxation": {"source": "a calculated one from the Alexandria database", "space_group": "P4/mmm", "cell": {"a": 4.573, "c": 3.262}, "sites": [["Hf", "2e", 0, 0.5, 0.5], ["Fe", "1a", 0, 0, 0], ["Pd", "1c", 0.5, 0.5, 0]]}}, "values": {"formation_energy_eV_per_atom": -0.349, "energy_above_hull_meV_per_atom": 111, "cohesive_energy_eV_per_atom": 5.72, "band_gap_eV": 0.0, "states_at_fermi_level_per_eV_per_atom": 0.75, "unenhanced_sommerfeld_coefficient_mJ_per_K2_per_mol_of_atoms": 1.76, "density_g_per_cm3": 12.64, "volume_Å3_per_atom": 17.05, "magnetic_order": "antiferromagnetic", "kind_of_order_is_decided_in_this_method": true, "net_moment_μB_per_formula_unit": 0.0, "formation_energy_with_spin_orbit_eV_per_atom": -0.358, "band_gap_with_spin_orbit_eV": 0.0, "states_at_fermi_level_with_spin_orbit_per_eV_per_atom": 0.76, "dimensions_of_bonding": 3, "is_polar": false, "nearest_neighbours_Å": {"Hf–Fe": 2.81, "Hf–Pd": 2.81}, "neighbours": {"Hf": "4 Fe at 2.81 Å, 4 Pd at 2.81 Å and 6 Hf (4 at 3.21 and 2 at 3.31 Å)", "Fe": "8 Hf at 2.81 Å and 4 Pd at 3.21 Å", "Pd": "8 Hf at 2.81 Å and 4 Fe at 3.21 Å"}, "shortest_distances_of_other_pairs_Å": {"Fe–Fe": 3.31, "Pd–Pd": 3.31}, "lowest_mixture_of_other_formulas": [{"formula": "HfFe2", "space_group": "Fd-3m", "share_of_atoms": 0.375, "formation_energy_eV_per_atom": -0.256, "structure_is_from": "the Materials Project"}, {"formula": "Hf2Pd", "space_group": "I4/mmm", "share_of_atoms": 0.375, "formation_energy_eV_per_atom": -0.514, "structure_is_from": "the Materials Project"}, {"formula": "HfPd", "space_group": "Cmcm", "share_of_atoms": 0.25, "formation_energy_eV_per_atom": -0.684, "structure_is_from": "the Materials Project"}], "energy_above_that_mixture_meV_per_atom": 111}, "notes_on_the_results": {"notes": ["Another structure of this formula, one built by analogy in space group Fm-3m, lies 21 meV per atom above the crystal."]}, "run_times": {"relaxation_and_ground_state": ["The learned potential PET-OMat, first guess at the structure, which DFT may not use (4 atoms): 6 s on 4 vCPUs (Intel Xeon).", "r²SCAN single point, 13 runs: from 9 s (4 atoms, 576 k-points, light settings) to 57 s (16 atoms, 144 k-points, spin-polarised, light settings) on 4 vCPUs (Intel Xeon), summing to 6.5 min.", "r²SCAN single point, 2 runs (spin-polarised): 19 s (16 atoms, 144 k-points, light settings) and 43 s (8 atoms, 1,584 k-points) on 16 vCPUs (Intel Xeon).", "r²SCAN relaxation (4 atoms, 512 k-points, spin-polarised, 5 steps): 32 s on 4 vCPUs (Intel Xeon).", "r²SCAN relaxation, 5 runs (spin-polarised): from 24 s (8 atoms, 256 k-points, 4 steps) to 85 s (4 atoms, 3,146 k-points, 5 steps) on 16 vCPUs (Intel Xeon), summing to 3.7 min.", "r²SCAN single point (4 atoms, 512 k-points, spin-polarised, light settings): 28 s on 4 vCPUs (Intel Xeon).", "r²SCAN single point with band energies (8 atoms, 1,584 k-points, bands at 169 k-points, spin-polarised): 49 s on 16 vCPUs (Intel Xeon).", "r²SCAN single point with density of states (8 atoms, 225 k-points, 1,800-point k-mesh for the density of states, spin-polarised): 16 s on 16 vCPUs (Intel Xeon).", "r²SCAN+SOC single point with density of states (8 atoms, 225 k-points, 1,800-point k-mesh for the density of states): 1.9 min on 16 vCPUs (Intel Xeon).", "Together these used 2.6 vCPU-hours."]}}